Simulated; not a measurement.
{"formula": "Rb2MnI5", "space_group": "I4mm", "property": "refractive index and optical absorption", "method": {"name": "r²SCAN+U+rVV10 by independent particles, moved to HSE06's gap, without excitons, local fields, phonons or spin–orbit coupling", "program": "dft", "known_error": "In our test on PbTe, whose gap spin–orbit coupling nearly closes, this method falsely made it a solar cell of 28% efficiency."}, "notes": ["Those differ slightly, which adds to the error of any difference between the runs, and can by itself fail a check.", "Spin–orbit coupling, which is left out, may change the gap and this spectrum.", "HSE06 can hold up moments and open a false gap in a compound that is really a metal, as many with one d electron or a mixed valence are.", "The onsets share the error of HSE06's gap. We have no test on such magnets, and in our tests on 44 magnetic insulators of 3d metals HSE06 missed the measured gap by 0.7 eV on average.", "Coordinates of k are in the reciprocal axes of the conventional cell.", "The remaining notes are on the crystal's structure and ground state.", "In our tests on five chlorides and bromides, the gap in r²SCAN with a U was up to 1.5 eV too narrow.", "With spin–orbit coupling a gap in r²SCAN+U+rVV10 is usually too narrow, so it needn't be nearer the real one than the gap without.", "r²SCAN+U+rVV10 can choose the wrong magnetic order, or give one to a crystal that really has none."], "caution": "Some of these results are doubtful; see the notes after them.", "structure": {"cell": {"a": 8.491, "c": 9.684}, "sites": [["Rb", "4b", 0, 0.5, 0], ["Mn", "2a", 0, 0, 0.2043], ["I", "2a", 0, 0, 0.9245], ["I", "8c", 0.2253, 0.2253, 0.253]], "relaxed_in": "r²SCAN+U+rVV10 (U = 1.7 eV on Mn)", "starting_structure": "a calculated one from the Alexandria database"}, "values": {"refractive_index_at_long_wavelengths": 3.44, "electronic_permittivity": 11.8, "refractive_index_at_589_nm": 1.4, "refractive_index_at_589_nm_by_polarisation": {"across c": 1.21, "along c": 1.73}, "birefringence_at_long_wavelengths": 1.718, "birefringence_at_589_nm": 0.52, "abbe_number": null, "onset_of_direct_absorption_at_1_per_μm_eV": 0.44, "onset_above_band_gap_eV": 0.03, "onset_of_direct_absorption_at_10_per_μm_eV": 0.59, "direct_absorption_at_589_nm_per_μm": 3.6, "efficiency_of_an_ideal_solar_cell_0.5_μm_thick_by_direct_absorption_percent": 9.9}, "ground_state": {"method": "r²SCAN+U+rVV10", "program": "dft", "energy_above_hull_meV_per_atom": 76, "magnetic_order": "ferromagnetic"}, "notes_on_the_results": {"notes": ["Spin–orbit coupling takes much of r²SCAN+U+rVV10's gap, so this spectrum, which lacks it, may be far from the real one.", "Every transition is moved up by 0.23 eV, which makes the least direct gap 0.44 eV, as in HSE06. The band gap in HSE06 is 0.41 eV, and without phonons nothing is absorbed between the two.", "The transition across r²SCAN+U+rVV10's least direct gap, at the zone-boundary point k = (0.5, 0.5, 0), is weak: its Kane energy 2|p|²/m is 0.92 eV, as a mean over polarisations (1.4 across c and 0.00 along c). No transition at that point up to 3.0 eV higher has a mean Kane energy of 1 eV.", "Some polarisation reaches 1 per μm at 0.44 eV, and at 0.66 eV all of them do, a spread of 0.22 eV. By axis, it is first reached at 0.44 eV across c and 0.66 eV along c.", "Up to 7 eV, the mean ε₂, smoothed by 0.1 eV, has peaks of 13 at 0.7 eV and 1.9 at 4.6 eV.", "Light of 589 nm lies above the direct gap, so the index there is the real part of a complex one, which we haven't tested and which can change fast with the wavelength. The mean index rises by 0.4069 from 656 to 486 nm, for an Abbe number of 1.0, which doesn't count, since the crystal absorbs at or near those wavelengths.", "Sunlight (AM1.5G) offers 66.9 mA/cm² above the band gap of 0.41 eV, of which a film 500 nm thick on a mirror, with no reflection at its front, absorbs 65.2. With only the radiative loss of a perfect absorber with that gap, a film's efficiency would be 9.9%. That is as uncertain as the absorption near the edge.", "The shift exceeds the gap that it corrects, so the strength of the absorption near the edge is uncertain. Where that absorption is strong, the index is uncertain too, even at long wavelengths. In a magnet one shift for all transitions is crude, and those within an ion's own shell, which colour many such crystals, are missing. If p, d or f levels of I form a band edge, spin–orbit coupling mixes them, which can brighten a weak or forbidden transition, though not one that parity forbids, and can shrink the spread between polarisations."]}, "run_times": {"this_property": ["HSE06 single point with band energies, 2 runs (8 atoms, 3×3×3 k-mesh, spin-polarised): 71 s (bands at 4 k-points) and 78 s (bands at 6 k-points) on 16 vCPUs.", "PBEsol+U single point, 2 runs (8 atoms, 2×2×2 k-mesh, spin-polarised): 4 s each on 4 vCPUs (AMD EPYC).", "PBEsol+U search for the lowest filling of the orbitals (8 atoms, 2×2×2 k-mesh, spin-polarised, light settings): 3 s on 4 vCPUs (AMD EPYC 9R45).", "HSE06 single point with band energies (8 atoms, 3×3×3 k-mesh, bands at 6 k-points, spin-polarised): 2.5 min on 16 vCPUs (AMD EPYC).", "r²SCAN+U+rVV10 single point with independent-particle optics (8 atoms, 256 k-points, 124 bands, k·p interpolation between the k-points, spin-polarised): 86 s on 16 vCPUs (Intel Xeon).", "r²SCAN+U+rVV10 single point with independent-particle optics (8 atoms, 256 k-points, 1 k-point for the optics, 17 empty bands, spin-polarised): 94 s on 16 vCPUs (Intel Xeon).", "Together these used 2.2 vCPU-hours."]}}